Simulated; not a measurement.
{"formula": "ZnBe2S3", "space_group": "Fdd2", "property": "point defect", "of": {"defect": "interstitial H"}, "method": {"name": "r²SCAN supercell at one k-point, searched from several starting structures in PBEsol, corrected for its size, and set against HSE06's band edges", "program": "VASP 6.6.1, with our DFT code for the band edges and the permittivity, and pydefect 0.10.1 for the correction", "known_error": "Hydrogen's levels were 0.07 eV from measured ones on average in eight semiconductors, though in wide gaps it came out deep where a shallow state is also seen; formation energies were 0.5 eV off for Schottky and Frenkel pairs, nearly all in halides, and a like calculation of neutral oxygen vacancies was 0.8 eV off."}, "notes": ["Charges from +1 to −1 were calculated, in a supercell of 72 atoms whose images lie 10.0 Å apart. There, at one mean-value k-point, away from Γ, VASP relaxed eleven defect structures with PBEsol, and then, with r²SCAN, the best at each charge that the defect held. A relaxation stops, often at its first step in the second functional, once it is predicted to gain under 4 meV more in the first or 8 meV in the second, and that gain is counted. One that runs out of steps may have up to 50 meV left. The size correction (after Kumagai and Oba) uses a static permittivity of 7.7 to 7.8 by axis.", "H₂ is taken as no richer than at 1000 K and 1 bar, and all else is at 0 K. Steam and hydrogen's other gaseous compounds are counted only as solids at 0 K, so in a crystal that hydrogen reduces easily the true formation energy is higher.", "Only its likeliest places were calculated, so a lower one may have been missed. Only the nearest neighbours are listed, so longer bonds may be left out. HSE06 often makes so wide a gap too narrow, by a few tenths of an eV or, in the widest, by over 2 eV, so levels may lie further from one edge or both than is given, and one just inside the true gap may be missed. The edges' error also passes into the formation energies of charged states, and of those with a shallow or localised carrier.", "The remaining notes are on the crystal's structure and ground state.", "The gap in r²SCAN is typically 20 to 30% too narrow, by our tests."], "values": {"host_band_gap_eV": 4.1, "stable_charges": [1, -1], "transition_levels": [{"charges": "+1/-1", "above_valence_band_eV": 2.28, "below_conduction_band_eV": 1.82}], "formation_energy_with_fermi_level_at_valence_band_top_eV": {"+1": 0.42, "0": 3.18, "-1": 4.98}, "formation_energy_with_fermi_level_in_mid_gap_eV": 2.47, "growth_for_these_energies": {"favours_the_defect": "most", "chemical_potentials_from_elements_at_0_K_eV": {"H": -0.71}, "in_equilibrium_with": ["H₂ gas at 1000 K and 1 bar"]}, "capture_of_a_carrier": {"charge_before": 0, "captures": "electron", "zero_phonon_line_eV": 2.29, "relaxation_energy_eV": 1.12, "mean_phonon_energy_meV": 41, "huang_rhys_factor": 27.4, "classical_barrier_to_nonradiative_capture_eV": 0.3, "emission_peak_if_radiative_eV": 1.17, "emission_width_at_300_K_eV": 0.62}}, "structure": {"cell": {"a": 7.148, "b": 21.424, "c": 10.031}, "sites": [["Zn", "16b", 0.0017, 0.1696, 0], ["Be", "8a", 0, 0, 0.0005], ["Be", "8a", 0, 0, 0.4999], ["Be", "16b", 0.0009, 0.1656, 0.4991], ["S", "16b", 0.0018, 0.2576, 0.1332], ["S", "16b", 0.0161, 0.4212, 0.6233], ["S", "16b", 0.0162, 0.0825, 0.6174]], "relaxed_in": "r²SCAN", "starting_structure": "a calculated one from the Alexandria database"}, "ground_state": {"method": "r²SCAN", "program": "our DFT code", "energy_above_hull_meV_per_atom": 19, "magnetic_order": "none"}, "notes_on_the_results": {"notes": ["Aligned by the mean electrostatic potential, HSE06's valence-band top lies 0.46 eV below r²SCAN's, and its conduction-band bottom 0.09 eV above r²SCAN's, whose gap is 3.56 eV with the supercell's settings. Unless it is said below, a deep level stays put while those edges move, so its depth changes by that edge's shift.", "The level (+1/−1) takes more than one electron at once (negative U), and there the charge 0 lies 0.47 eV higher.", "At a charge of +1, it has 1 S at 1.36 Å, and one Be atom has moved 0.7 Å away from it. At a charge of −1, it has 1 Be at 1.42 Å and 1 Zn at 1.84 Å.", "At a charge of 0 the defect can capture an electron from the conduction-band bottom, which frees 2.29 eV. The atoms then move, by 2.8 amu^½ Å in mass-weighted distance, and give 1.12 eV to phonons, so the emission peaks at 1.17 eV. Of that relaxation, 0.14 eV is the correction for the cell's size, mostly for the ions' polarisation beyond it. The motion and its forces are only those within the cell. By the forces that set off that motion, the phonons' mean energy is 41 meV, and so the Huang–Rhys factor is 27. That makes the band 0.51 eV wide at half its height in the cold, and 0.62 eV at 300 K. The two states' parabolas cross 0.30 eV up, which is the classical barrier to capture without light. Any error in HSE06's gap passes into these energies. This capture is at the level (0/−1), 1.81 eV above the valence-band top and 2.29 eV below the conduction-band bottom. That isn't among the levels above, since the state at a charge of 0 misses being stable by 0.47 eV where it comes nearest. In that state, with one unpaired electron and 49% of the atoms' spin on one H, it has 1 Be at 1.95 Å, 2 Zn at 2.02 to 2.35 Å and 1 S at 2.37 Å. Stiff modes rule the phonons' mean energy, so the Huang–Rhys factor is a lower bound. In our tests in GaN, this method's emission peaks were 0.15 to 0.9 eV too low."]}, "run_times": {"this_property": ["Our DFT code, r²SCAN single point (24 atoms, 32 k-points): 13 s on 4 vCPUs (Intel Xeon).", "Our DFT code, HSE06 single point with band energies (24 atoms, 15 k-points, bands at 1 k-point): 45 s on 16 vCPUs (AMD EPYC).", "Our DFT code, r²SCAN single point with band energies (24 atoms, 63 k-points, bands at 4 k-points): 18 s on 4 vCPUs (Intel Xeon).", "Our DFT code, r²SCAN DFPT Γ-point phonons, permittivity and Born charges with their ground state (24 atoms, 32 k-points, further k-points of its own for the field's response): 78 s on 16 vCPUs (AMD EPYC).", "pydefect, finite-size charge corrections, 13 runs: 2 to 4 s each on 4 vCPUs (AMD EPYC), summing to 36 s.", "Its runs, timed or not, include those on the perfect crystal, and any on an element, but not those behind its hull of competing phases."]}}